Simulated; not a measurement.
{"formula": "FeCoNiPt", "space_group": "Pmmm", "property": "magnetic moments under pressure", "method": {"name": "r²SCAN, from cells of slightly less and more volume with the shape and atoms relaxed, at 0 K", "program": "dft", "known_error": "In our tests of r²SCAN on three strongly magnetic metals, the net moment's fall with pressure was within 12% of the measured one in two of them, but three times too small in YFe₂, and in 29 crystals whose d ln m/d ln V was 1 or more, another meta-GGA found no magnetic order in half, and typically differed by a factor of two in the rest."}, "notes": ["The values leave out spin–orbit coupling.", "The remaining notes are on the crystal's structure and ground state.", "r²SCAN puts the magnetic metals Cr, Fe and Co too low in energy beside many of their compounds, so one that has been made can seem unstable, most of all where that element is among its competing phases.", "r²SCAN can give a metal moments that are too large, or that the real one lacks, and can choose the wrong order."], "values": {"log_moment_slope_with_log_volume": 0.51, "hydrostatic_bulk_modulus_GPa": 210}, "structure": {"cell": {"a": 3.609, "b": 3.665, "c": 3.723}, "sites": [["Fe", "1a", 0, 0, 0], ["Co", "1f", 0.5, 0.5, 0], ["Ni", "1d", 0.5, 0, 0.5], ["Pt", "1g", 0, 0.5, 0.5]], "relaxed_in": "r²SCAN", "starting_structure": "a calculated one from the Alexandria database"}, "ground_state": {"method": "r²SCAN", "program": "dft", "energy_above_hull_meV_per_atom": 5, "magnetic_order": "ferromagnetic"}, "notes_on_the_results": {"notes": ["With 2% less and more volume (steps of 0.02 in ln V), and the shape and atoms relaxed, in the same magnetic order, the pressure changes by +4.41 and −3.99 GPa, which is a bulk modulus of 210 GPa. Each 1% of volume changes a by 0.29%, b by 0.42% and c by 0.30%.", "The integral of the spin density's size, which is 1.72 μB per atom, changes by −1.03% when squeezed and by +1.02% when stretched, so d ln m/d ln V is 0.51. The net moment changes by −0.058 and +0.060 μB per formula unit."]}, "run_times": {"this_property": ["r²SCAN relaxation in a fixed cell, 6 runs (4 atoms, 4,312 k-points, spin-polarised, 1 step): 20 to 24 s each on 16 vCPUs (AMD EPYC), summing to 2.2 min."]}}